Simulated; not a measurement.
{"formula": "C15H16O5", "space_group": "P-1", "property": "orbital make-up of the electronic states", "method": {"name": "r²SCAN+rVV10, with Löwdin's projections of the states", "program": "our DFT code", "known_error": "In our tests on 61 crystals, our DFT code and VASP agreed within 0.05 eV on a centre and 1 point on a share nine times in ten, but another choice of orbitals often changes a share by 10 to 60% of itself, and typically moves a centre by 0.1 eV, or by 0.3 for an early metal's d and 0.7 for a metal's p."}, "notes": ["Our DFT code projects the states on free atoms' orbitals, made orthogonal by Löwdin's method, and our own script averages over energy, so counts and shares are approximate.", "A shell's centre is the mean energy of the middle 80% of its filled states, over all its element's atoms, and its marks are the means around their 10% and 90% points. Its count includes its share of the bonds, so a formally empty shell has one too.", "What a shell has below the lowest energy that is counted, as in the 2s bands of N, O and F, is left out, so its count can be short.", "Energies are from the valence-band top, and states are counted down to −12 eV. A shell may have gaps between its marks, so its centre is a mean and needn't be a level. Weight in a distant band can pull a mark far out, and the centre too.", "The shares of the highest filled and the lowest empty state are means over any states that are degenerate with them. Those within 0.3 eV can differ, since a flatter band nearby can outweigh that state.", "The rest of the states lies in shells that aren't named, such as most elements' outer s, or in no orbital, as between the atoms.", "The remaining notes are on the crystal's structure and ground state.", "In a crystal of molecules, the gap in r²SCAN+rVV10 was typically 35 to 45% narrower than by G₀W₀ in our tests."], "structure": {"cell": {"a": 7.13, "b": 8.935, "c": 10.482, "alpha": 95.27, "beta": 89.62, "gamma": 107.54}, "sites": [["C", "2i", 0.0045, 0.1792, 0.2097], ["C", "2i", 0.0069, 0.6967, 0.426], ["C", "2i", 0.0261, 0.2387, 0.8682], ["C", "2i", 0.0329, 0.336, 0.1779], ["C", "2i", 0.0578, 0.1421, 0.7476], ["C", "2i", 0.1306, 0.9846, 0.2955], ["C", "2i", 0.1406, 0.2401, 0.6367], ["C", "2i", 0.1583, 0.1341, 0.2703], ["C", "2i", 0.1795, 0.9302, 0.8099], ["C", "2i", 0.1835, 0.8349, 0.4746], ["C", "2i", 0.2784, 0.9298, 0.3639], ["C", "2i", 0.307, 0.7406, 0.8931], ["C", "2i", 0.3388, 0.8898, 0.8611], ["C", "2i", 0.4529, 0.6786, 0.9519], ["C", "2i", 0.4691, 0.3954, 0.6128], ["H", "2i", 0.0314, 0.8411, 0.0582], ["H", "2i", 0.0651, 0.3693, 0.495], ["H", "2i", 0.0529, 0.6149, 0.3576], ["H", "2i", 0.0785, 0.6976, 0.1495], ["H", "2i", 0.1638, 0.3253, 0.9024], ["H", "2i", 0.1341, 0.9114, 0.5457], ["H", "2i", 0.1919, 0.1657, 0.565], ["H", "2i", 0.2945, 0.2246, 0.2994], ["H", "2i", 0.2906, 0.792, 0.5214], ["H", "2i", 0.3379, 0.8537, 0.2975], ["H", "2i", 0.4017, 0.0319, 0.3978], ["H", "2i", 0.3953, 0.6279, 0.0406], ["H", "2i", 0.4099, 0.5112, 0.3382], ["H", "2i", 0.4823, 0.976, 0.8753], ["H", "2i", 0.4086, 0.2284, 0.028], ["H", "2i", 0.4808, 0.5847, 0.8874], ["O", "2i", 0.1295, 0.632, 0.8742], ["O", "2i", 0.1835, 0.4471, 0.1908], ["O", "2i", 0.2183, 0.0773, 0.7788], ["O", "2i", 0.3103, 0.3672, 0.6858], ["O", "2i", 0.4785, 0.3266, 0.5093]], "relaxed_in": "r²SCAN+rVV10", "starting_structure": "a measured one from the Crystallography Open Database"}, "values": {"filled_shells": {"C 2p": {"electrons_per_atom": 2.7, "centre_eV": -5.53, "lower_mark_eV": -9.6, "upper_mark_eV": -2.2}, "H 1s": {"electrons_per_atom": 0.7, "centre_eV": -5.57, "lower_mark_eV": -9.9, "upper_mark_eV": -2.9}, "O 2p": {"electrons_per_atom": 4.4, "centre_eV": -4.75, "lower_mark_eV": -9.2, "upper_mark_eV": -1.7}}, "shares_within_0.3_eV_of_the_valence_band_top_percent": {"C 2p": 76, "O 2p": 19, "H 1s": 4, "the rest": 2}, "shares_within_0.3_eV_of_the_conduction_band_bottom_percent": {"C 2p": 77, "O 2p": 14, "H 1s": 5, "the rest": 4}, "shares_of_the_highest_filled_state_percent": {"C 2p": 76, "O 2p": 18, "H 1s": 4, "the rest": 2}, "shares_of_the_lowest_empty_state_percent": {"C 2p": 74, "O 2p": 15, "H 1s": 6, "the rest": 4}}, "ground_state": {"method": "r²SCAN+rVV10", "program": "our DFT code", "energy_above_hull_meV_per_atom": 198, "magnetic_order": "none"}, "notes_on_the_results": {"notes": ["The remaining notes are on the crystal's structure and ground state.", "Its volume ends 8% smaller than in the measured structure from which it began. The calculation leaves out thermal and zero-point expansion."]}, "run_times": {"this_property": ["Our DFT code, r²SCAN+rVV10 single point with density of states (72 atoms, 36 k-points, 336-point k-mesh for the density of states): 4.9 min on 16 vCPUs (Intel Xeon)."]}}